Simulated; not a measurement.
{"formula": "Hf3Ni7", "space_group": "P-1", "property": "relaxed structure and formation energy", "method": {"name": "r²SCAN", "program": "dft", "known_error": "On alloys and other crystals with few anions or none in our tests, it missed measured formation enthalpies by 0.05 eV per atom and volumes by 1.5% on average. Its competing phases and elements may have used one too. Put on one zero, their energies agreed within 0.13 meV per atom in nine of ten, but about one magnetic run in fifty ended in another state."}, "notes": ["A learned potential took the relaxation's first steps, and DFT finished it. No distortion of lower symmetry was looked for, except any that an order of spins or orbitals brings, so the crystal may be unstable against one.", "The values with spin–orbit coupling rest on a further run, with no atom moved. All the others leave it out.", "The hull is built from a list of measured and predicted phases of these elements, in the same method. Most of those were relaxed by a learned potential and then loosely by DFT, which in a few left the potential's cell as it was.", "In our tests the cohesive energies of 22 transition metals missed by 0.4 eV per atom on average, and a compound carries its elements' errors in proportion.", "The states at the Fermi level are averaged over about 0.1 eV.", "A label such as Hf1 counts that element's sites, in the structure's order.", "The formation energy is relative to hcp Hf and ferromagnetic fcc Ni.", "Our list of phases has no other structure of this formula, so none was compared."], "structure": {"cell": {"a": 6.454, "b": 6.528, "c": 7.551, "alpha": 102.69, "beta": 104.51, "gamma": 112.6}, "sites": [["Hf", "2i", -0.0002, 0.2273, 0.3693], ["Hf", "2i", 0.3405, 0.4727, 0.1232], ["Hf", "2i", 0.4021, 0.0457, 0.2796], ["Ni", "1a", 0, 0, 0], ["Ni", "1h", 0.5, 0.5, 0.5], ["Ni", "2i", 0.0538, 0.1992, 0.7647], ["Ni", "2i", 0.1188, 0.6777, 0.9577], ["Ni", "2i", 0.2209, 0.6718, 0.3911], ["Ni", "2i", 0.2709, 0.5622, 0.7162], ["Ni", "2i", 0.3208, 0.1451, 0.5964], ["Ni", "2i", 0.3922, 0.1146, 0.9404]], "relaxed_in": "r²SCAN", "before_relaxation": {"source": "a calculated one from the Materials Project", "space_group": "P-1", "cell": {"a": 6.504, "b": 6.573, "c": 7.614, "alpha": 102.78, "beta": 104.58, "gamma": 112.62}, "sites": [["Hf", "2i", 0.0004, 0.2273, 0.3688], ["Hf", "2i", 0.3423, 0.4743, 0.1247], ["Hf", "2i", 0.4009, 0.0447, 0.2781], ["Ni", "1a", 0, 0, 0], ["Ni", "1h", 0.5, 0.5, 0.5], ["Ni", "2i", 0.0547, 0.1999, 0.7652], ["Ni", "2i", 0.1175, 0.676, 0.9567], ["Ni", "2i", 0.2217, 0.6729, 0.3925], ["Ni", "2i", 0.2712, 0.5633, 0.7151], ["Ni", "2i", 0.3192, 0.1406, 0.594], ["Ni", "2i", 0.3936, 0.1164, 0.9406]]}}, "values": {"formation_energy_eV_per_atom": -0.462, "energy_above_hull_meV_per_atom": 39, "cohesive_energy_eV_per_atom": 5.63, "band_gap_eV": 0.0, "states_at_fermi_level_per_eV_per_atom": 0.6, "unenhanced_sommerfeld_coefficient_mJ_per_K2_per_mol_of_atoms": 1.42, "density_g_per_cm3": 11.82, "volume_Å3_per_atom": 13.3, "magnetic_order": "none", "formation_energy_with_spin_orbit_eV_per_atom": -0.469, "band_gap_with_spin_orbit_eV": 0.0, "states_at_fermi_level_with_spin_orbit_per_eV_per_atom": 0.6, "dimensions_of_bonding": 3, "is_polar": false, "nearest_neighbours_Å": {"Ni–Ni": 2.39, "Hf–Ni": 2.57}, "neighbours": {"Hf1": "12 Ni at 2.60 to 2.97 Å and 3 Hf (2 at 3.39 and 1 at 3.40 Å)", "Hf2": "11 Ni (10 at 2.58 to 2.81 and 1 at 3.21 Å) and 3 Hf (1 at 3.08, 1 at 3.37 and 1 at 3.39 Å)", "Hf3": "11 Ni at 2.57 to 2.80 Å and 5 Hf at 3.37 to 3.52 Å", "Ni1": "6 Ni (2 at 2.44, 2 at 2.49 and 2 at 2.54 Å) and 6 Hf (2 at 2.77, 2 at 2.78 and 2 at 2.86 Å) [icosahedron]", "Ni2": "6 Ni (2 at 2.52 and 4 at 2.53 Å) and 6 Hf (2 at 2.71, 2 at 2.79 and 2 at 2.80 Å) [distorted icosahedron]", "Ni3": "8 Ni at 2.40 to 2.96 Å and 4 Hf (2 at 2.60, 1 at 2.64 and 1 at 2.97 Å)", "Ni4": "7 Ni at 2.39 to 2.77 Å and 4 Hf (2 at 2.59, 1 at 2.62 and 1 at 2.68 Å)", "Ni5 and Ni7": "7 Ni at 2.40 to 2.87 Å and 5 Hf at 2.57 to 2.69 Å", "Ni6": "7 Ni at 2.39 to 2.84 Å and 5 Hf (4 at 2.61 to 2.65 and 1 at 3.21 Å)", "Ni8": "7 Ni at 2.54 to 2.77 Å and 5 Hf at 2.63 to 2.81 Å"}, "lowest_mixture_of_other_formulas": [{"formula": "HfNi3", "space_group": "P6_3/mmc", "share_of_atoms": 0.8, "formation_energy_eV_per_atom": -0.501}, {"formula": "HfNi", "space_group": "Cmcm", "share_of_atoms": 0.2, "formation_energy_eV_per_atom": -0.5, "structure_is_from": "the Materials Project"}], "energy_above_that_mixture_meV_per_atom": 39}, "notes_on_the_results": {"notes": ["The relaxed crystal is itself among the listed phases, one from the Materials Project, and the Materials Project or the COD lists a sample in its space group.", "No lower state came from starting with parallel or opposed spins."]}, "run_times": {"relaxation_and_ground_state": ["The learned potential PET-OMat, first guess at the structure, which DFT may not use (20 atoms): 8 s on 4 vCPUs (Intel Xeon).", "r²SCAN single point, 11 runs (20 atoms): from 22 s (144 k-points, light settings) to 1.8 min (144 k-points, spin-polarised, light settings) on 16 vCPUs (AMD EPYC), summing to 9.6 min.", "r²SCAN relaxation (20 atoms, 180 k-points, 6 steps): 63 s on 16 vCPUs (AMD EPYC).", "r²SCAN single point with band energies (20 atoms, 180 k-points, bands at 404 k-points): 89 s on 16 vCPUs (AMD EPYC).", "r²SCAN single point with density of states (20 atoms, 80 k-points, 640-point k-mesh for the density of states): 29 s on 16 vCPUs (AMD EPYC).", "r²SCAN+SOC single point with density of states (20 atoms, 80 k-points, 640-point k-mesh for the density of states): 4.2 min on 16 vCPUs (AMD EPYC).", "Together these used 4.5 vCPU-hours."]}}